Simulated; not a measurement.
{"formula": "BaAuCrTe3", "space_group": "P2_1/m", "property": "altermagnetism and spin splitting", "method": {"name": "r²SCAN+rVV10", "program": "dft", "known_error": "Its classing of a given order agreed with a second analysis for all 137 antiferromagnets in our tests, so it is as sure as the calculated order and structure."}, "notes": ["These values belong to the calculated collinear order, which may well not be the real one, and another order would have others.", "The values leave out spin–orbit coupling.", "The remaining notes are on the crystal's structure and ground state.", "r²SCAN+rVV10 can choose the wrong magnetic order, or give one to a crystal that really has none."], "caution": "The crystal's structure or ground state is in some doubt; see the notes after the results.", "values": {"is_altermagnet": false, "largest_spin_moment_within_a_sphere_μB": 3.23}, "structure": {"cell": {"a": 8.32, "b": 4.314, "c": 9.937, "beta": 104.52}, "sites": [["Ba", "2e", 0.2059, 0.25, 0.2767], ["Au", "2e", 0.0689, 0.25, 0.5876], ["Cr", "2e", 0.6671, 0.25, 0.147], ["Te", "2e", 0.1197, 0.25, 0.8751], ["Te", "2e", 0.5507, 0.25, 0.8644], ["Te", "2e", 0.7158, 0.25, 0.4375]], "relaxed_in": "r²SCAN+rVV10", "starting_structure": "a calculated one from the Open Quantum Materials Database"}, "ground_state": {"method": "r²SCAN+rVV10", "program": "dft", "energy_above_hull_meV_per_atom": 58, "magnetic_order": "antiferromagnetic", "kind_of_order_is_decided_in_this_method": false}, "notes_on_the_results": {"notes": ["In the calculated order, spins are parallel out to 4.31 Å, and opposed in all of the Cr–Cr pairs at 7.21 Å and in none at 7.35 Å. The real crystal's pattern can be another.", "It isn't an altermagnet, since a translation takes one spin's atoms to the other's, which makes the two spins' bands the same at every k-point. None of the orders that were searched is one.", "The remaining notes are on the crystal's structure and ground state.", "The magnetic order is undecided, since the lowest states are too close to rank with confidence.", "Calculated moments can open a gap as narrow as this crystal's in one that is really a metal, as r²SCAN's do in TaSe₂, though a real gap may also be wider."]}}